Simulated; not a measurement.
{"formula": "Al2BiSb", "space_group": "I-42d", "property": "point defect", "of": {"defect": "Mg on Al's site"}, "method": {"name": "HSE06 supercell at one k-point, with the atoms held where r²SCAN+rVV10 left them after a search in PBEsol, and corrected for its size", "program": "VASP 6.6.1, with our DFT code for the band gap and the permittivities, and pydefect 0.10.1 for the correction"}, "notes": ["Charges from +1 to −1 were calculated, in a supercell of 48 atoms whose images lie 11.7 Å apart. There, at one mean-value k-point, away from Γ, VASP relaxed seven defect structures with PBEsol, and then, with r²SCAN+rVV10, the best at each charge that the defect held. A relaxation stops, often at its first step in the second functional, once it is predicted to gain under 4 meV more in the first or 8 meV in the second, and that gain is counted. One that runs out of steps may have up to 50 meV left. The size correction (after Kumagai and Oba) uses a static permittivity of 13.4.", "Only the nearest neighbours are listed, so longer bonds may be left out.", "A shallow level's depth isn't the hybrid's own, since the model takes its mass and permittivity from the study in r²SCAN.", "The remaining notes are on the crystal's structure and ground state.", "The ground state's two gaps alone don't show whether spin–orbit coupling has inverted the bands.", "Without spin–orbit coupling, the gap in r²SCAN+rVV10 of a compound of Pb, Bi or Po can be far wider than the real one, as it is in PbTe and Bi₂Te₃.", "With spin–orbit coupling a gap in r²SCAN+rVV10 is usually too narrow, unless the bands are inverted, so it needn't be nearer the real one than the gap without."], "caution": "Some of these results are doubtful; see the notes after them.", "structure": {"cell": {"a": 6.247, "c": 12.489}, "sites": [["Al", "8d", 0.2591, 0.25, 0.125], ["Bi", "4a", 0, 0, 0], ["Sb", "4b", 0, 0, 0.5]], "relaxed_in": "r²SCAN+rVV10", "starting_structure": "a calculated one from the Alexandria database"}, "values": {"host_band_gap_eV": 1.26, "stable_charges": [0, -1], "transition_levels": [{"charges": "0/-1", "above_valence_band_eV": 0.03, "below_conduction_band_eV": 1.24, "kind": "shallow acceptor"}]}, "ground_state": {"method": "r²SCAN+rVV10", "program": "our DFT code", "energy_above_hull_meV_per_atom": 14, "magnetic_order": "none"}, "notes_on_the_results": {"notes": ["VASP then ran HSE06 on two of the defect's structures and on the perfect cell, with the atoms held. Those are the states that were stable in r²SCAN or might become so, and the hybrid hasn't tested any other charge. The valence-band top is the perfect cell's highest level, moved by r²SCAN's step from its k-point to the true top, and the gap of 1.3 eV is HSE06's by our DFT code. These values leave out spin–orbit coupling, which narrows the ground state's gap by 0.39 eV.", "As the Fermi level rises through the gap, the defect's charge goes from 0 to −1. (0/−1) is shallow: no deeper state of its hole was found, and a hydrogen-like model with a calculated band mass of 0.38 free-electron masses binds it by roughly 0.029 eV. No positive state was found to be stable in the gap.", "Counting from the valence-band top, the study from r²SCAN+rVV10's energies, in the same gap, has (0/−1) shallow, about 0.029 eV from the valence-band top by a hydrogen-like model.", "At a charge of −1, it has 2 Sb at 2.74 Å and 2 Bi at 2.80 Å, where Al had 2 Sb at 2.67 Å and 2 Bi at 2.74 Å.", "In HSE06 some of the charge is in a band at a charge of 0, so that state is left out.", "These further numbers aren't settled. A state at a charge of 0 isn't counted, since some of the charge is in a band. If it is counted, then by HSE06's own states, at 0 and −1, (0/−1) lies 0.14 eV above the valence-band top. The energy of so spread a hole depends on the cell. At its one k-point, the perfect crystal's highest filled level lies 0.16 eV below the valence-band top, and the hole gains up to 0.09 eV by exchange with itself."], "on_the_method": {"known_error": "Only two deep acceptors' levels were checked, which were 0.06 and 0.13 eV deeper than measured."}}, "run_times": {"this_property": ["Our DFT code, r²SCAN single point, 2 runs (8 atoms): 5 s (36 k-points) and 8 s (147 k-points) on 4 vCPUs (AMD EPYC).", "Our DFT code, r²SCAN single point with band energies, 2 runs (8 atoms, 36 k-points): 6 s (bands at 14 k-points) and 10 s (bands at 49 k-points) on 4 vCPUs (AMD EPYC).", "Our DFT code, HSE06 single point with band energies (8 atoms, 75 k-points, bands at 3 k-points): 60 s on 16 vCPUs (AMD EPYC).", "Our DFT code, r²SCAN single point with band energies (8 atoms, 75 k-points, bands at 4 k-points): 6 s on 4 vCPUs (AMD EPYC).", "Our DFT code, r²SCAN DFPT Γ-point phonons, permittivity and Born charges with their ground state (8 atoms, 5×5×5 k-mesh, 9×9×9 k-mesh for the density and further k-points of its own for the field's response): 75 s on 16 vCPUs (AMD EPYC).", "pydefect, finite-size charge corrections, 7 runs: 2 to 3 s each on 4 vCPUs (Intel Xeon), summing to 15 s.", "Its runs, timed or not, include those on the perfect crystal, and the semilocal search for the defect's structures."]}}